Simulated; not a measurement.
{"formula": "Rb4U3SnO12", "space_group": "Im-3m", "property": "electric field gradients and quadrupole couplings", "method": {"name": "r²SCAN", "program": "dft", "known_error": "In our tests on 74 crystals, 83 quadrupole couplings of various elements lay typically 10% from the measured ones, and within 25% four times in five, though small ones can be far off."}, "notes": ["The gradients are for atoms at rest. Vzz is the tensor's principal value of largest size. A coupling is the size of eQVzz/h, for the isotope's tabulated quadrupole moment Q (Stone, IAEA, INDC(NDS)-0833, 2021). A site's number counts its element's sites in the structure's order. The gradients are calculated with harder PAW data than usual, which can change the gradients at elements other than U by about a tenth.", "Spin–orbit coupling is left out, which can move the gradients at and beside U and Sn. In our tests it moved some heavy elements' by next to nothing, and Bi's in Bi₂Se₃ by over half.", "The remaining notes are on the crystal's structure and ground state.", "Where empty 5f levels set the gap, that in r²SCAN can be far narrower than a hybrid functional's, and we haven't tested it against measurement.", "With spin–orbit coupling a gap in r²SCAN is usually too narrow, so it needn't be nearer the real one than the gap without."], "values": {"sites": {"Rb": {"Vzz_1e21_V_per_m2": 1.78, "asymmetry": 0.0, "isotope": "87Rb", "quadrupole_coupling_size_MHz": 5.73, "highest_NQR_line_MHz": 2.87}, "U": {"Vzz_1e21_V_per_m2": 29.4, "asymmetry": 0.0, "Vzz_axis": "along ⟨100⟩ (towards a neighbouring O)"}, "Sn": {"Vzz_1e21_V_per_m2": 0.0}, "O1": {"Vzz_1e21_V_per_m2": 2.52, "asymmetry": 0.0, "isotope": "17O", "quadrupole_coupling_size_MHz": 1.56, "highest_NQR_line_MHz": 0.468}, "O2": {"Vzz_1e21_V_per_m2": 3.7, "asymmetry": 0.0, "isotope": "17O", "quadrupole_coupling_size_MHz": 2.29, "highest_NQR_line_MHz": 0.687}}}, "structure": {"cell": {"a": 8.737}, "sites": [["Rb", "8c", 0.25, 0.25, 0.25], ["U", "6b", 0, 0.5, 0.5], ["Sn", "2a", 0, 0, 0], ["O", "12d", 0.25, 0, 0.5], ["O", "12e", 0.2774, 0, 0]], "relaxed_in": "r²SCAN", "starting_structure": "a calculated one from the Alexandria database"}, "ground_state": {"method": "r²SCAN", "program": "dft", "energy_above_hull_meV_per_atom": 79, "magnetic_order": "none"}, "notes_on_the_results": {"notes": ["Among the atoms of U, Vzz lies along 3 different directions."]}, "run_times": {"this_property": ["r²SCAN single point with electric field gradients (20 atoms, 5×5×5 k-mesh, 800 eV cutoff): 1.7 min on 4 vCPUs (Intel Xeon)."]}}